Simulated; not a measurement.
{"formula": "BaCoSb2", "space_group": "Cmcm", "property": "Mössbauer parameters", "of": {"nucleus": "121Sb"}, "method": {"name": "r²SCAN+rVV10", "program": "dft", "known_error": "In our tests its isomer shifts missed 16 measured ones by 0.5 mm/s on average, and its quadrupole couplings missed 83 measured ones of various elements, three of them Sb's, by 10% in the median."}, "notes": ["The parameters are for atoms at rest. Velocities are for the γ ray of 37.13 keV. The coupling is eQVzz, for the ground level's tabulated quadrupole moment Q of −543 mb (Stone, IAEA, INDC(NDS)-0833, 2021). A site's number counts its element's sites in the structure's order.", "The hyperfine field rests on the calculated magnetic order, leaves out its orbital and dipolar parts, and isn't given as a value. At Sb in Pd₂MnSb it was 15% too large (Phys. Rev. C 13, OSTI 7362589).", "The isomer shift is against InSb, from the density at the nucleus by a straight line that is fitted to the measured shifts of 16 sites. In our tests that line put InSb itself at +0.47 mm/s, and not at zero. How well it ranks similar crystals hasn't been tested.", "Spin–orbit coupling is left out, which can move the gradients at and beside Sb. In our tests it moved some heavy elements' by next to nothing, and Bi's in Bi₂Se₃ by over half.", "The gradients are those of the magnetic state, whose order, uneven filling of the orbitals or slight distortion can give a site a gradient or an asymmetry that the structure's symmetry forbids.", "Where the asymmetry is near 1, the signs and Vzz's axis say little.", "The remaining notes are on the crystal's structure and ground state.", "r²SCAN puts the magnetic metals Cr, Fe and Co too low in energy beside many of their compounds, so one that has been made can seem unstable, most of all where that element is among its competing phases.", "r²SCAN+rVV10 can give a metal moments that are too large, or that the real one lacks, and can choose the wrong order."], "caution": "The crystal's structure or ground state is in some doubt; see the notes after the results.", "values": {"sites": {"Sb1": {"isomer_shift_mm_per_s": -0.43, "quadrupole_coupling_mm_per_s": -13.03, "Vzz_1e21_V_per_m2": 29.7, "asymmetry": 0.83, "Vzz_axis": "along c", "contact_hyperfine_field_T": null}, "Sb2": {"isomer_shift_mm_per_s": 0.29, "quadrupole_coupling_mm_per_s": 7.95, "Vzz_1e21_V_per_m2": -18.1, "asymmetry": 0.24, "Vzz_axis": "along b", "contact_hyperfine_field_T": null}}, "mean_isomer_shift_mm_per_s": -0.07}, "structure": {"cell": {"a": 4.806, "b": 18.06, "c": 4.795}, "sites": [["Ba", "4c", 0, 0.1057, 0.25], ["Co", "4c", 0, 0.3113, 0.25], ["Sb", "4c", 0, 0.4494, 0.25], ["Sb", "4c", 0, 0.7498, 0.25]], "relaxed_in": "r²SCAN+rVV10", "starting_structure": "a calculated one from the Open Quantum Materials Database"}, "ground_state": {"method": "r²SCAN+rVV10", "program": "dft", "energy_above_hull_meV_per_atom": 110, "magnetic_order": "antiferromagnetic"}, "notes_on_the_results": {"notes": ["At Sb1 the calculation gives a contact hyperfine field of size 6.9 T.", "At Sb2 the calculation gives a contact hyperfine field of size 0.6 T.", "By Löwdin's projections, Sb1's valence shell holds 1.59 s and 3.49 p electrons, of which the p orbital along the axis of Vzz holds 0.98 electrons, and the two across it 1.26 each on average; Sb2's valence shell holds 1.61 s and 3.53 p electrons, of which the p orbital along the axis of Vzz holds 1.31 electrons, and the two across it 1.11 each on average. These counts move charge from anions to cations, so they compare only between sites with like neighbours, and to about 0.03 electron. In our tests such counts followed large changes of a gradient, but not always those of about 10%. In a few test crystals an s electron was worth about −19 mm/s of shift, and a p electron +1.", "The remaining notes are on the crystal's structure and ground state.", "In its magnetic order, a distortion strains the crystal by up to 0.5% and shifts atoms by up to 0.02 Å, which is averaged out in the structure that is given."]}, "run_times": {"this_property": ["r²SCAN+rVV10 single point with electric field gradients, 2 runs (16 atoms, spin-polarised): 2.4 min (240 k-points) and 4.2 min (480 k-points) on 16 vCPUs (AMD EPYC).", "r²SCAN+rVV10 single point (16 atoms, 240 k-points, spin-polarised): 3.8 min on 16 vCPUs (AMD EPYC).", "Together these used 2.8 vCPU-hours."]}}